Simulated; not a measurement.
{"formula": "Zr5Al3", "space_group": "P6_3/mcm", "property": "surface energy and work function", "of": {"face": "(0 0 0 1)", "termination": "half a plane of Zr, with Zr3Al3 at 1.39 Å beneath it as cut"}, "method": {"name": "r²SCAN on a slab", "program": "dft", "known_error": "In our r²SCAN tests on four faces of Fe and Ni, work functions were 0.25 to 1.0 eV too low, and Fe's mean surface energy matched measurement; other magnets' are untested."}, "notes": ["The slab was started in the crystal's magnetic order, and no other was tried at the face.", "The surface stress is rough: in our test on one face of a metal, it went from 0.8 to 1.9 N/m with the mesh and the thickness.", "The cut leaves half of one plane on each side, and a face that ends in a whole plane can have very different values.", "The cut breaks 23.3 Zr–Zr (2.78 to 3.52 Å), 20.0 Zr–Al (2.92 to 3.06 Å) and 5.0 Al–Al (3.30 Å) bonds per nm², for the two new faces together.", "The slab is bare and stoichiometric. A learned potential (PET-OMat) chose its cut and starting positions, from which r²SCAN relaxed it, with its middle held. A reconstruction may have been missed, and no other thickness was tried.", "The remaining notes are on the crystal's structure and ground state.", "A real form can lie above another if it is made at high pressure or temperature. DFT can also misrank two forms, as r²SCAN puts rutile above anatase, and hcp Co above bcc."], "caution": "The crystal's structure or ground state is in some doubt; see the notes after the results.", "structure": {"cell": {"a": 8.322, "c": 5.56}, "sites": [["Zr", "4d", "1/3", "2/3", 0], ["Zr", "6g", 0.2395, 0, 0.25], ["Al", "6g", 0.6071, 0, 0.25]], "relaxed_in": "r²SCAN", "starting_structure": "a calculated one from the Materials Project", "slab": {"atoms": 64, "thickness_A": 11.1, "surface_cell": {"a": 8.32, "b": 14.41, "gamma": 90.0}}}, "values": {"surface_energy_J_per_m2": 1.71, "work_function_eV": 3.53, "tensile_surface_stress_averaged_over_directions_N_per_m": 1.2, "outer_atoms_move_out_from_slab_middle_A": {"Zr": -0.01}}, "measured": ["Measured on Zr5Al3 (phase not stated): work function 3 eV (1550 K, approximate)."], "ground_state": {"method": "r²SCAN", "program": "dft", "energy_above_hull_meV_per_atom": 61, "magnetic_order": "antiferromagnetic", "kind_of_order_is_decided_in_this_method": false}, "notes_on_the_results": {"notes": ["Another cut of this face gives 1.7 J/m², as the mean of its two sides.", "The remaining notes are on the crystal's structure and ground state.", "Another structure of this formula, one from the Materials Project in space group I4/mcm, lies 38 meV per atom below the crystal.", "The magnetic order is undecided, since the lowest states are too close to rank with confidence. Only some starts reach its moments, and DFT often gives such a metal moments that the real one lacks, so this one's may not be real."]}, "run_times": {"this_property": ["The learned potential PET-OMat, first guess at the structure, which DFT may not use (32 atoms): 8 s on 4 vCPUs (AMD EPYC).", "The learned potential PET-OMat, screening and relaxations of candidate slabs, 5 runs: from 73 s (at most 96 atoms, 1 face) to 5.7 min (at most 162 atoms, 6 faces) on 16 vCPUs (AMD EPYC), summing to 15 min.", "r²SCAN relaxation in a fixed cell, 4 runs (spin-polarised, cell with vacuum): from 87 s (32 atoms, 25 k-points, 6 steps) to 32 min (96 atoms, 10 k-points, 8 steps) on 16 vCPUs, summing to 53 min.", "r²SCAN single point, 8 runs (spin-polarised): from 61 s (32 atoms, 49 k-points, cell with vacuum) to 19 min (96 atoms, 21 k-points, cell with vacuum) on 16 vCPUs, summing to 54 min.", "Together these used 32 vCPU-hours.", "These runs were for 4 cuts of its faces together."]}}